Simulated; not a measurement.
{"formula": "BaCrV2O8", "space_group": "P-3m1", "property": "band gap and magnetic moments under pressure", "method": {"name": "r²SCAN+U (U = 1 eV on Cr and 1 eV on V), from cells of slightly less and more volume with the shape and atoms relaxed, at 0 K", "program": "dft", "known_error": "In our tests of r²SCAN on nine mostly stiff crystals without moments, the gap's dE/d ln V was on average 1.0 eV from the measured one and its dE/dP 7 meV per GPa, though a soft crystal's error per GPa can be many times that, and those tests say nothing of a magnet's slopes."}, "notes": ["The remaining notes are on the crystal's structure and ground state.", "r²SCAN+U can choose the wrong magnetic order, or give one to a crystal that really has none."], "caution": "Some of these results are doubtful; see the notes after them.", "structure": {"cell": {"a": 5.452, "c": 7.039}, "sites": [["Ba", "1a", 0, 0, 0], ["Cr", "1b", 0, 0, 0.5], ["V", "2d", "1/3", "2/3", 0.2662], ["O", "2d", "1/3", "2/3", 0.032], ["O", "6i", 0.1588, 0.8412, 0.3379]], "relaxed_in": "r²SCAN+U (U = 1 eV on Cr and 1 eV on V)", "starting_structure": "a calculated one from the Alexandria database"}, "values": {"gap_slope_with_pressure_meV_per_GPa": null, "gap_slope_with_log_volume_eV": null, "least_direct_gap_slope_with_log_volume_eV": null, "log_moment_slope_with_log_volume": null, "hydrostatic_bulk_modulus_GPa": null}, "ground_state": {"method": "r²SCAN+U", "program": "dft", "energy_above_hull_meV_per_atom": 53, "band_gap_eV": 0.77, "magnetic_order": "antiferromagnetic"}, "notes_on_the_results": {"notes": ["Under pressure the cell has a strain that costs next to nothing, so no slope is given.", "Its elastic constants didn't settle whether the structure is mechanically stable, and these results are for it with its symmetry kept.", "The remaining notes are on the crystal's structure and ground state.", "In our tests on oxides of tetravalent or pentavalent Cr, so narrow a gap in r²SCAN with a U was typically a quarter of HSE06's. So it may be several times too narrow, though the only one that we could set against measurement was too wide."]}, "run_times": {"this_property": ["r²SCAN+U relaxation in a fixed cell, 5 runs (24 atoms, 120 k-points, spin-polarised): from 53 s (5 steps) to 3.1 min (13 steps) on 16 vCPUs (AMD EPYC), summing to 10 min."]}}